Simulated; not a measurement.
{"formula": "PbYCuS3", "space_group": "Pnma", "property": "phonon spectrum", "method": {"name": "harmonic phonons by finite displacements in r²SCAN", "program": "The DFT code for the forces and phonopy 4.13 for the dynamical matrices, with our own scripts for the force constants, their interpolation and the sums", "known_error": "In our tests of r²SCAN on insulators without moments, the highest optical frequency at Γ, without any longitudinal shift, was typically 1.3% from the measured one (91 crystals) and the entropy at 298 K 1.2% (62), with nine in ten within about 6 and 4%, but one soft polar mode was 30% too low. Those tests had phonopy's usual interpolation, and not this one, which hasn't been tested against measurement. It's least sure for the softest sound waves, which it can make too stiff or too soft, and so for the displacements, above all in layers, chains or molecules."}, "notes": ["The force constants are from frozen waves at 8 distinct wavevectors, on a superlattice that is at least 7 Å across.", "The LO–TO splitting is from Born charges and ε∞ found by perturbation theory with r²SCAN.", "The optical frequencies at Γ are without the shift of the longitudinal modes.", "On a superlattice under 10 Å across the displacements may be off by 5% or more, since it has few of the long waves on which they rest.", "The sums over the modes are given whether or not the crystal survives to each temperature, and leave out anharmonicity and thermal expansion.", "An instability between the calculated wavevectors could be missed, as could a weak one to a uniform strain.", "The Debye temperature is that of a Debye spectrum with the same mean frequency, and can lie far from the usual one, which rests on the sound waves.", "Wavevectors q are in the reciprocal axes of the conventional cell.", "The vibrations are calculated without spin–orbit coupling, which can shift them with such heavy atoms.", "The remaining notes are on the crystal's structure and ground state.", "r²SCAN puts Cu's and Ag's filled d levels too high, so such a compound's gap is typically 0.6 to 1.1 eV too narrow, and can close.", "With spin–orbit coupling a gap in r²SCAN is usually too narrow, so it needn't be nearer the real one than the gap without."], "structure": {"cell": {"a": 10.284, "b": 3.919, "c": 12.97}, "sites": [["Pb", "4c", 0.2187, 0.25, -0.0005], ["Y", "4c", 0.4801, 0.25, 0.2399], ["Cu", "4c", 0.2672, 0.25, 0.7213], ["S", "4c", 0.0947, 0.25, 0.6082], ["S", "4c", 0.2347, 0.25, 0.3256], ["S", "4c", 0.4532, 0.25, 0.6189]], "relaxed_in": "r²SCAN", "starting_structure": "a calculated one from the Materials Project"}, "values": {"has_imaginary_modes": false, "highest_frequency_cm-1": 306, "optical_frequencies_at_gamma_cm-1": [13, 14, 17, 20, 31, 39, 45, 46, 47, 51, 57, 60, 71, 74, 77, 80, 85, 85, 88, 88, 89, 90, 92, 96, 102, 107, 111, 111, 113, 127, 130, 165, 170, 182, 184, 191, 192, 197, 199, 204, 205, 208, 210, 210, 212, 212, 214, 217, 218, 218, 221, 226, 227, 238, 239, 241, 254, 256, 262, 271, 273, 277, 277, 278, 287, 293, 293, 293, 301], "highest_longitudinal_frequency_at_gamma_cm-1": 306, "frequencies_at_zone_boundary_cm-1": {"q = (1/2, 0, 0)": [13, 13, 16, 16, 28, 28, 34, 34, 51, 51, 54, 54, 58, 58, 67, 67, 80, 80, 83, 83, 88, 88, 89, 89, 93, 93, 97, 97, 109, 109, 110, 110, 140, 140, 146, 146, 182, 182, 195, 195, 205, 205, 206, 206, 207, 207, 215, 215, 217, 217, 219, 219, 224, 224, 227, 227, 236, 236, 249, 249, 268, 268, 275, 275, 283, 283, 286, 286, 295, 295, 303, 303], "q = (0, 0, 1/2)": [13, 13, 15, 15, 22, 22, 42, 42, 43, 43, 47, 47, 50, 50, 53, 53, 76, 76, 84, 84, 86, 86, 88, 88, 99, 99, 102, 102, 110, 110, 119, 119, 128, 128, 168, 168, 186, 186, 189, 189, 196, 196, 204, 204, 208, 208, 210, 210, 217, 217, 222, 222, 223, 223, 229, 229, 241, 241, 249, 249, 268, 268, 270, 270, 279, 279, 289, 289, 293, 293, 302, 302], "q = (1/2, 0, 1/2)": [14, 14, 15, 15, 27, 27, 35, 35, 51, 51, 58, 58, 59, 59, 63, 63, 80, 80, 84, 84, 88, 88, 88, 88, 91, 91, 98, 98, 107, 107, 110, 110, 142, 142, 143, 143, 185, 185, 190, 190, 207, 207, 207, 207, 207, 207, 208, 208, 222, 222, 223, 223, 223, 223, 226, 226, 236, 236, 246, 246, 269, 269, 275, 275, 285, 285, 285, 285, 295, 295, 302, 302], "q = (0, 1/2, 0)": [21, 21, 24, 24, 42, 42, 42, 42, 68, 68, 71, 71, 80, 80, 81, 81, 89, 89, 94, 94, 102, 102, 104, 104, 104, 104, 106, 106, 107, 107, 161, 161, 163, 163, 165, 165, 194, 194, 201, 201, 210, 210, 215, 215, 218, 218, 221, 221, 227, 227, 229, 229, 235, 235, 243, 243, 247, 247, 250, 250, 260, 260, 265, 265, 274, 274, 276, 276, 280, 280, 287, 287], "q = (0, 1/2, 1/2)": [22, 22, 23, 23, 42, 42, 43, 43, 64, 64, 75, 75, 80, 80, 81, 81, 89, 89, 93, 93, 102, 102, 103, 103, 105, 105, 106, 106, 107, 107, 160, 160, 163, 163, 165, 165, 198, 198, 198, 198, 210, 210, 211, 211, 217, 217, 224, 224, 227, 227, 230, 230, 235, 235, 241, 241, 246, 246, 257, 257, 261, 261, 262, 262, 272, 272, 274, 274, 283, 283, 287, 287], "q = (1/2, 1/2, 0)": [23, 23, 23, 23, 42, 42, 42, 42, 69, 69, 69, 69, 80, 80, 80, 80, 96, 96, 96, 96, 101, 101, 101, 101, 105, 105, 105, 105, 135, 135, 135, 135, 164, 164, 164, 164, 197, 197, 197, 197, 210, 210, 210, 210, 221, 221, 221, 221, 229, 229, 229, 229, 239, 239, 239, 239, 249, 249, 249, 249, 262, 262, 262, 262, 276, 276, 276, 276, 284, 284, 284, 284], "q = (1/2, 1/2, 1/2)": [23, 23, 23, 23, 42, 42, 42, 42, 69, 69, 69, 69, 81, 81, 81, 81, 95, 95, 95, 95, 101, 101, 101, 101, 105, 105, 105, 105, 135, 135, 135, 135, 164, 164, 164, 164, 197, 197, 197, 197, 212, 212, 212, 212, 220, 220, 220, 220, 228, 228, 228, 228, 239, 239, 239, 239, 250, 250, 250, 250, 263, 263, 263, 263, 276, 276, 276, 276, 284, 284, 284, 284]}, "dispersion_cm-1": {"(ζ, 0, 0)": {"ζ = 0": [0, 0, 0, 13, 14, 17, 20, 31, 39, 46, 47, 51, 57, 57, 60, 74, 74, 77, 80, 85, 85, 88, 88, 89, 91, 92, 102, 106, 107, 111, 111, 113, 129, 130, 165, 170, 182, 184, 191, 197, 199, 204, 205, 209, 210, 210, 212, 212, 214, 217, 218, 219, 221, 226, 227, 230, 238, 241, 254, 256, 257, 271, 273, 273, 277, 277, 286, 293, 293, 293, 301, 306], "ζ = 1/4*": [12, 13, 15, 15, 17, 29, 31, 35, 37, 45, 50, 59, 60, 60, 68, 68, 74, 76, 80, 84, 85, 87, 88, 89, 89, 94, 101, 107, 108, 108, 111, 112, 131, 134, 156, 163, 182, 183, 193, 196, 201, 204, 206, 208, 208, 209, 213, 214, 216, 217, 217, 218, 222, 226, 227, 229, 238, 239, 248, 254, 262, 271, 274, 275, 278, 279, 287, 292, 293, 295, 300, 306], "ζ = 1/2": [13, 13, 16, 16, 28, 28, 34, 34, 51, 51, 54, 54, 58, 58, 67, 67, 80, 80, 83, 83, 88, 88, 89, 89, 93, 93, 97, 97, 109, 109, 110, 110, 140, 140, 146, 146, 182, 182, 195, 195, 205, 205, 206, 206, 207, 207, 215, 215, 217, 217, 219, 219, 224, 224, 227, 227, 236, 236, 249, 249, 268, 268, 275, 275, 283, 283, 286, 286, 295, 295, 303, 303]}, "(0, ζ, 0)": {"ζ = 0": [0, 0, 0, 13, 14, 17, 31, 39, 45, 46, 47, 51, 57, 60, 62, 71, 74, 77, 80, 85, 85, 88, 88, 89, 90, 92, 96, 102, 107, 111, 111, 113, 127, 130, 165, 170, 184, 191, 192, 197, 199, 204, 204, 205, 210, 210, 212, 212, 214, 217, 218, 219, 221, 224, 227, 238, 239, 241, 254, 257, 262, 271, 273, 277, 277, 278, 287, 288, 293, 293, 293, 301], "ζ = 1/4*": [27, 27, 29, 39, 41, 46, 49, 52, 52, 58, 60, 63, 66, 69, 77, 79, 81, 86, 91, 91, 92, 93, 102, 104, 104, 105, 107, 109, 123, 126, 134, 135, 135, 136, 161, 163, 189, 198, 201, 205, 209, 210, 211, 211, 214, 215, 217, 219, 220, 222, 225, 225, 234, 236, 238, 239, 243, 244, 245, 252, 257, 261, 264, 266, 268, 273, 280, 280, 283, 287, 288, 289], "ζ = 1/2": [21, 21, 24, 24, 42, 42, 42, 42, 68, 68, 71, 71, 80, 80, 81, 81, 89, 89, 94, 94, 102, 102, 104, 104, 104, 104, 106, 106, 107, 107, 161, 161, 163, 163, 165, 165, 194, 194, 201, 201, 210, 210, 215, 215, 218, 218, 221, 221, 227, 227, 229, 229, 235, 235, 243, 243, 247, 247, 250, 250, 260, 260, 265, 265, 274, 274, 276, 276, 280, 280, 287, 287]}, "(0, 0, ζ)": {"ζ = 0": [0, 0, 0, 13, 14, 17, 20, 31, 41, 45, 46, 47, 51, 57, 60, 71, 74, 77, 85, 85, 88, 88, 89, 90, 92, 96, 98, 107, 109, 111, 113, 124, 127, 130, 165, 170, 182, 184, 191, 192, 197, 199, 204, 205, 209, 210, 210, 212, 212, 214, 217, 219, 221, 226, 227, 238, 239, 241, 254, 257, 258, 262, 273, 275, 277, 278, 287, 291, 293, 293, 301, 304], "ζ = 1/4*": [11, 12, 13, 14, 17, 24, 28, 29, 43, 44, 47, 47, 51, 53, 58, 66, 75, 77, 81, 85, 88, 88, 89, 90, 96, 98, 98, 106, 109, 110, 115, 123, 127, 129, 166, 169, 183, 185, 189, 194, 194, 198, 204, 204, 208, 209, 209, 210, 215, 218, 219, 220, 221, 225, 226, 235, 239, 243, 249, 253, 263, 265, 272, 273, 278, 279, 287, 290, 292, 293, 301, 303], "ζ = 1/2": [13, 13, 15, 15, 22, 22, 42, 42, 43, 43, 47, 47, 50, 50, 53, 53, 76, 76, 84, 84, 86, 86, 88, 88, 99, 99, 102, 102, 110, 110, 119, 119, 128, 128, 168, 168, 186, 186, 189, 189, 196, 196, 204, 204, 208, 208, 210, 210, 217, 217, 222, 222, 223, 223, 229, 229, 241, 241, 249, 249, 268, 268, 270, 270, 279, 279, 289, 289, 293, 293, 302, 302]}}, "density_of_states": {"bin_width_cm-1": 20, "percent_of_modes": [1, 6, 8, 7, 10, 10, 3, 3, 2, 4, 13, 11, 7, 9, 7, 0]}, "mean_frequency_cm-1": 162, "mean_frequency_by_element_cm-1": {"Pb": 48, "Y": 146, "Cu": 115, "S": 221}, "debye_temperature_of_the_mean_frequency_K": 311, "widest_gap_cm-1": 12, "branch_groups": [{"branches": 36, "range_cm-1": [0, 170], "kinetic_energy_percent": {"Pb": 33, "Cu": 28, "Y": 25, "S": 14}}, {"branches": 36, "range_cm-1": [182, 306], "kinetic_energy_percent": {"S": 86}}], "zero_point_energy_meV_per_atom": 30.2, "vibrational_free_energy_meV_per_atom": {"50 K": 29, "100 K": 24, "200 K": 1, "298 K": -32, "600 K": -176, "1000 K": -427}, "vibrational_entropy_J_per_K_mol_atoms": {"50 K": 6.0, "100 K": 14.4, "200 K": 27.7, "298 K": 36.8, "600 K": 53.6, "1000 K": 66.2}, "isochoric_heat_capacity_J_per_K_mol_atoms": {"50 K": 8.5, "100 K": 16.0, "200 K": 21.8, "298 K": 23.4, "600 K": 24.5, "1000 K": 24.8}, "isochoric_specific_heat_at_298_K_J_per_g_K": 0.308, "mean_on_site_force_constant_N_per_m": {"Pb": 37, "Y": 129, "Cu": 62, "S": 99}, "rms_displacement_along_one_axis_at_298_K_Å": {"Pb": 0.17, "Y": 0.088, "Cu": 0.118, "S": 0.094}, "rms_displacement_along_one_axis_at_0_K_Å": {"Pb": 0.046, "Y": 0.04, "Cu": 0.052, "S": 0.052}, "rms_displacement_by_axis_at_298_K_Å": {"Pb": {"a": 0.198, "b": 0.173, "c": 0.132}, "Y": {"a": 0.084, "b": 0.078, "c": 0.101}, "Cu": {"a": 0.103, "b": 0.122, "c": 0.127}, "S": {"a": 0.096, "b": 0.091, "c": 0.093}}}, "ground_state": {"method": "r²SCAN", "program": "dft", "energy_above_hull_meV_per_atom": 0, "magnetic_order": "none"}, "notes_on_the_results": {"notes": ["For the interpolation, each force constant, apart from the dipoles' part, which is summed by Ewald's method, is shared among its pair's periodic images, with weights that fall as the seventh power of their distance, and the shares are then adjusted to meet Born and Huang's conditions of rotational invariance and zero stress. That leaves the modes at the superlattice's own wavevectors as they were calculated.", "The zone's boundary is listed only where a wave doubles the cell. The softest mode there has 98% of its kinetic energy on Pb, and moves the atoms mostly along b. Pb moves furthest.", "The dispersion's lines are in the reciprocal axes of the conventional cell, and run from Γ up to the wave that doubles the primitive cell. A point with * is interpolated, which is least sure for the lowest branches, and can make a real mode imaginary, or an imaginary one real. At ζ = 0 the longitudinal modes have their shift for that direction. On a superlattice under 10 Å across, a low mode with * can be off by half or more, as one was in our test of HfVGe."]}, "run_times": {"this_property": ["r²SCAN single point (24 atoms, 48 k-points): 35 s on 4 vCPUs (AMD EPYC).", "r²SCAN single point, 98 runs: from 19 s (24 atoms, 48 k-points) to 68 s (48 atoms, 24 k-points) on 16 vCPUs, summing to 59 min.", "r²SCAN DFPT permittivity and Born charges with their ground state (24 atoms, 40 k-points, further k-points of its own for the field's response): 96 s on 16 vCPUs (AMD EPYC).", "phonopy, phonon spectrum and thermal properties from given force constants (24 atoms): 5 s on 4 vCPUs (AMD EPYC).", "phonopy, phonon spectrum and thermal properties from given force constants (24 atoms): 42 s on 1 vCPU (Intel Xeon).", "phonopy, phonon density of states from given force constants (24 atoms): 6 s on 1 vCPU (Intel Xeon).", "phonopy, phonon dispersion from given force constants (24 atoms): 1 s on 1 vCPU (Intel Xeon).", "Together these used 16 vCPU-hours."]}}